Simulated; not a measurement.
{"material": "Pb on InGaAs₂(110)", "family": "semiconductors under one contact", "design": {"semiconductor": "InGaAs2", "face": "(110)", "contact": "Pb"}, "name": "Pb on InGaAs₂(110)", "semiconductor": "InGaAs2", "semiconductor_face": "(110)", "contact": "Pb", "contact_structure": "fcc", "contact_space_group": "Fm-3m", "spin": "none, so any magnetic order is left out", "terminating_element": null, "segregated_element": null, "method": "Periodic cells of alternating semiconductor and contact, each with two interfaces and its own orientation of the contact, which takes the strain. The learned potential PET-MAD chose each cell's endings and arrangement. Our DFT code then relaxed all but the semiconductor's middle in r²SCAN (PAW, 480 eV). A barrier joins r²SCAN's Fermi level to the bulk's HSE06 band edges through the electrostatic potential in that middle, with spin–orbit coupling in the valence edge. It and the interface energy are means of the cell's two interfaces. The interface energy is against the bulk semiconductor and the strained contact, whose strain energy is the learned potential's, at the chemical potentials given, which are in the middle of any range that is left free, and against the pure element for any added atoms. That with no reservoir has each cell at the potentials that favour it least, of those that the two crystals allow with the difference between the two mixed elements held as given. A relaxation has settled once its forces are under 0.12 eV/Å and the next step promises under 0.03 eV, or once they are under 0.35 eV/Å and two steps have gained under 0.03 eV.", "check_against_measurements": {"summary": "The calculated electron barriers were compared with 84 published values, for cleanly laid metals and a few silicides on 16 semiconductors, and their difference between two semiconductors under one contact was 0.42 eV off (root mean square), or 0.38 eV without two partly finished cases. Diamond, SiC, GaN and ZnO were then set aside, as their barriers had been 0.6 to 1.2 eV off in separate checks of changing the contact, and on the other eleven it was 0.30 eV off, against 0.58 eV for predicting none, with barriers that were 0.16 eV too low on average, and nearly 0.4 eV on ZnS, ZnTe and CdTe. The difference between two contacts on one III–V crystal was worse than predicting none, and so was that between two nitrides or other such compounds on Si or Ge. On Ge, counting a later comparison, six of the seven contacts that were calculated under 0.35 eV measure 0.49 to 0.60. The ordered alloys, InAs, GaSb, AlSb, AlP, BP, BAs, BeTe, CdSe, the polar faces of CdS, compound contacts on any of these but Si and Ge, hole barriers, interface energies and the effect of changing the face are unchecked.", "properties": {"electron barrier": {"bar": "missed, with an error in a change of 0.42 eV, against a bar of 0.40 and 1.50 for predicting no change, once two partly finished cases are counted", "least_change_taken_as_resolved": "0.45 eV"}}, "failed": {"a barrier's change between two contacts on one III–V crystal": "an error in a change of 0.22 eV, against a bar of 0.40 and 0.17 for predicting no change", "a barrier's change between two nitrides or other such compounds on Si or Ge": "an error in a change of 0.36 eV, against a bar of 0.40 and 0.26 for predicting no change"}}, "notes": ["arsenic's chemical potential is against its layers as r²SCAN relaxed them, which lie much further apart than in grey arsenic", "every interface is clean and at 0 K; the search lets the outer 3 to 4 Å of each crystal mix, which for a reactive metal can take up most or all of the contact, as that may be only 11 Å thick", "the search is short and can miss the lowest arrangement, and the barriers have no image lowering or band bending", "the k-mesh is shifted to leave out the zone's centre, so states at a band's very edge aren't sampled; a negative barrier means that the Fermi level lies in the band, and its size is rough", "VASP supplied the band edges' small steps from the k-mesh to the true extrema, and the spin–orbit shift", "the two mixed elements' chemical potentials differ as the energies of formation of InAs and GaAs do, or as nearly as the contact allows", "InGaAs₂ is an ordered crystal, which stands for the alloy with equal parts"], "caution": "Some of these results are doubtful; see the notes after them.", "electron_barrier_eV": 0.18, "hole_barrier_eV": 0.34, "hse06_band_gap_eV": 0.52, "interface_energy_J_per_m2": 0.51, "interface_energy_with_no_reservoir_J_per_m2": 0.63, "values_are": "means over the cells", "cells_without_a_result": 0, "barrier_standard_error_eV": 0.07, "barrier_standard_error_is": "from the 0.14 eV by which such a contact's cells usually scatter", "chemical_potentials_against_the_elements_eV": {"In": -0.36, "Ga": -0.49, "As": -0.36, "Pb": 0.0}, "cells": [{"contact_face": "(110)", "contact_strains_percent": [-3.3, -4.0], "area_angstrom2": 49.2, "formula": "As29Ga13In13Pb20", "electron_barrier_eV": 0.2, "hole_barrier_eV": 0.32, "interface_energy_J_per_m2": 0.45, "k_mesh": [4, 4, 1], "largest_force_eV_per_angstrom": 0.107, "relaxation_settled": true, "thickest_mixed_layer_angstrom": 1.6, "contact_atoms": 20, "contact_atoms_over_3.6_angstrom_from_the_semiconductors": 12, "structure_from_the_learned_potential": {"lattice_angstrom": [[0.0, 5.92, 0.0], [-8.308, 0.0, 0.0], [2.942, -0.59, 42.602]], "species": ["Pb", "Pb", "Pb", "Pb", "Pb", "As", "As", "In", "Ga", "As", "Ga", "As", "As", "As", "In", "In", "Ga", "Ga", "As", "As", "As", "In", "As", "In", "Ga", "As", "Ga", "As", "As", "In", "As", "In", "Ga", "As", "Ga", "As", "As", "In", "As", "In", "Ga", "As", "Ga", "As", "As", "As", "In", "In", "Ga", "Ga", "As", "As", "As", "As", "In", "In", "Ga", "As", "As", "Pb", "As", "Pb", "Pb", "Pb", "Pb", "Pb", "Pb", "Pb", "Pb", "Pb", "Pb", "Pb", "Pb", "Pb", "Pb"], "cartesian_positions_angstrom": [[-3.014, 3.746, -16.96], [-5.768, 1.538, -16.876], [-0.158, 5.502, -16.264], [-3.022, 0.732, -15.313], [-6.191, 2.801, -13.916], [0.006, 4.539, -13.558], [-4.165, 4.689, -13.494], [-2.141, 3.023, -13.404], [-8.269, 5.908, -11.45], [-6.213, 1.396, -11.496], [-4.176, 5.899, -11.35], [-2.071, 1.319, -11.415], [-8.3, 4.568, -9.358], [-4.152, 4.538, -9.307], [-6.24, 2.959, -9.377], [-2.059, 2.959, -9.352], [-8.303, 5.922, -7.268], [-4.155, 5.926, -7.255], [-6.231, 1.37, -7.285], [-2.071, 1.363, -7.272], [-4.154, 4.557, -5.193], [-6.231, 2.96, -5.193], [-8.308, 4.557, -5.193], [-2.077, 2.96, -5.193], [-4.154, 0.0, -3.116], [-6.231, 1.363, -3.116], [-8.308, 0.0, -3.116], [-2.077, 1.363, -3.116], [-4.154, 4.557, -1.038], [-6.231, 2.96, -1.038], [-8.308, 4.557, -1.038], [-2.077, 2.96, -1.038], [-4.154, 0.0, 1.038], [-6.231, 1.363, 1.038], [-8.308, 0.0, 1.038], [-2.077, 1.363, 1.038], [-4.154, 4.557, 3.116], [-6.231, 2.96, 3.116], [-8.308, 4.557, 3.116], [-2.077, 2.96, 3.116], [-4.154, 0.0, 5.193], [-6.231, 1.363, 5.193], [-8.308, 0.0, 5.193], [-2.077, 1.363, 5.193], [-4.157, 4.549, 7.251], [-8.31, 4.548, 7.258], [-6.237, 2.951, 7.286], [-2.078, 2.952, 7.286], [-4.158, 5.931, 9.304], [-8.312, 5.896, 9.336], [-6.247, 1.354, 9.369], [-2.067, 1.353, 9.368], [-4.154, 4.522, 11.326], [-0.012, 4.572, 11.43], [-6.238, 2.954, 11.454], [-2.083, 2.94, 11.46], [-0.011, 5.98, 13.475], [-6.276, 1.445, 13.627], [-2.043, 1.477, 13.663], [-4.144, 5.556, 13.89], [-0.039, 4.61, 15.54], [-2.449, 3.176, 15.86], [-6.119, 2.948, 15.985], [-8.174, 0.885, 17.244], [-2.835, 1.128, 18.486], [-5.52, 5.122, 18.65], [-8.379, 5.955, 20.327], [-5.638, 2.147, 20.247], [-2.747, 3.978, 20.144], [-8.298, 3.043, 22.089], [-5.47, 5.057, 22.117], [-2.837, 1.141, 22.064], [-8.297, 6.021, 23.876], [-5.614, 2.137, 24.18], [-2.812, 3.975, 23.951]]}, "structure_relaxed_in_r2scan": {"lattice_angstrom": [[0.0, 5.92, 0.0], [-8.308, 0.0, 0.0], [2.952, -0.586, 42.543]], "species": ["Pb", "Pb", "Pb", "Pb", "Pb", "As", "As", "In", "Ga", "As", "Ga", "As", "As", "As", "In", "In", "Ga", "Ga", "As", "As", "As", "In", "As", "In", "Ga", "As", "Ga", "As", "As", "In", "As", "In", "Ga", "As", "Ga", "As", "As", "In", "As", "In", "Ga", "As", "Ga", "As", "As", "As", "In", "In", "Ga", "Ga", "As", "As", "As", "As", "In", "In", "Ga", "As", "As", "Pb", "As", "Pb", "Pb", "Pb", "Pb", "Pb", "Pb", "Pb", "Pb", "Pb", "Pb", "Pb", "Pb", "Pb", "Pb"], "cartesian_positions_angstrom": [[-2.995, 3.68, -16.878], [-5.703, 1.682, -16.871], [-0.118, 5.524, -16.353], [-3.056, 0.672, -15.313], [-6.243, 2.767, -13.895], [0.014, 4.586, -13.588], [-4.206, 4.644, -13.479], [-2.12, 3.031, -13.457], [-8.285, 5.912, -11.449], [-6.222, 1.382, -11.466], [-4.176, 5.887, -11.365], [-2.078, 1.336, -11.435], [-8.31, 4.565, -9.357], [-4.152, 4.538, -9.305], [-6.245, 2.963, -9.377], [-2.066, 2.955, -9.36], [-8.303, 5.922, -7.269], [-4.155, 5.924, -7.257], [-6.232, 1.369, -7.284], [-2.073, 1.362, -7.273], [-4.154, 4.557, -5.193], [-6.231, 2.96, -5.193], [-8.308, 4.557, -5.193], [-2.077, 2.96, -5.193], [-4.154, 0.0, -3.116], [-6.231, 1.363, -3.116], [-8.308, 0.0, -3.116], [-2.077, 1.363, -3.116], [-4.154, 4.557, -1.038], [-6.231, 2.96, -1.038], [-8.308, 4.557, -1.038], [-2.077, 2.96, -1.038], [-4.154, 0.0, 1.038], [-6.231, 1.363, 1.038], [-8.308, 0.0, 1.038], [-2.077, 1.363, 1.038], [-4.154, 4.557, 3.116], [-6.231, 2.96, 3.116], [-8.308, 4.557, 3.116], [-2.077, 2.96, 3.116], [-4.154, 0.0, 5.193], [-6.231, 1.363, 5.193], [-8.308, 0.0, 5.193], [-2.077, 1.363, 5.193], [-4.153, 4.551, 7.254], [-8.31, 4.549, 7.263], [-6.233, 2.954, 7.284], [-2.075, 2.951, 7.288], [-4.154, 5.927, 9.315], [-8.304, 5.893, 9.347], [-6.242, 1.352, 9.363], [-2.063, 1.348, 9.37], [-4.149, 4.522, 11.336], [-0.006, 4.569, 11.437], [-6.231, 2.949, 11.454], [-2.078, 2.943, 11.461], [-0.005, 5.966, 13.509], [-6.266, 1.436, 13.615], [-2.033, 1.496, 13.663], [-4.121, 5.569, 13.908], [-0.037, 4.557, 15.543], [-2.492, 3.206, 15.853], [-6.109, 2.873, 16.008], [-8.152, 0.849, 17.253], [-2.828, 1.169, 18.539], [-5.468, 5.203, 18.534], [-8.361, 5.979, 20.343], [-5.63, 2.141, 20.148], [-2.824, 4.078, 20.292], [-8.181, 3.037, 22.134], [-5.52, 5.07, 21.911], [-2.795, 1.172, 22.036], [-8.374, 6.014, 23.89], [-5.596, 2.032, 24.207], [-2.893, 4.016, 23.977]]}}, {"contact_face": "(110)", "contact_strains_percent": [2.6, 1.8], "area_angstrom2": 73.8, "formula": "As39Ga18In19Pb33", "electron_barrier_eV": 0.15, "hole_barrier_eV": 0.37, "interface_energy_J_per_m2": 0.52, "k_mesh": [4, 4, 1], "largest_force_eV_per_angstrom": 0.056, "relaxation_settled": true, "thickest_mixed_layer_angstrom": 0.0, "contact_atoms": 33, "contact_atoms_over_3.6_angstrom_from_the_semiconductors": 22, "structure_from_the_learned_potential": {"lattice_angstrom": [[4.154, 5.92, 0.0], [-8.308, 5.92, 0.0], [-0.445, 3.655, 41.284]], "species": ["Pb", "Pb", "Pb", "Pb", "Pb", "Pb", "Pb", "Pb", "As", "As", "As", "In", "In", "Ga", "As", "As", "Ga", "Ga", "As", "As", "As", "As", "In", "In", "In", "Ga", "Ga", "Ga", "As", "As", "As", "As", "In", "As", "In", "As", "In", "Ga", "As", "Ga", "As", "Ga", "As", "As", "In", "As", "In", "As", "In", "Ga", "As", "Ga", "As", "Ga", "As", "As", "In", "As", "In", "As", "In", "Ga", "As", "Ga", "As", "Ga", "As", "As", "As", "As", "In", "In", "In", "Ga", "Ga", "Ga", "As", "As", "As", "As", "As", "As", "In", "In", "Pb", "Pb", "Pb", "Pb", "Pb", "Pb", "Pb", "Pb", "Pb", "Pb", "Pb", "Pb", "Pb", "Pb", "Pb", "Pb", "Pb", "Pb", "Pb", "Pb", "Pb", "Pb", "Pb", "Pb", "Pb"], "cartesian_positions_angstrom": [[-3.942, 4.081, -17.322], [2.044, 3.904, -17.169], [-2.063, 7.22, -16.942], [-0.942, 2.705, -16.428], [-3.843, 11.696, -15.985], [0.739, 6.432, -15.485], [-4.972, 6.683, -15.457], [-2.054, 8.67, -13.892], [0.033, 4.526, -13.472], [-4.235, 4.676, -13.501], [-4.109, 10.486, -13.462], [-6.165, 8.848, -13.543], [-2.183, 3.021, -13.608], [-4.135, 11.863, -11.406], [2.07, 7.296, -11.511], [-2.065, 7.268, -11.489], [-4.15, 5.891, -11.358], [0.009, 5.881, -11.383], [-6.209, 7.283, -11.425], [-4.148, 10.489, -9.344], [0.0, 4.553, -9.311], [-4.146, 4.538, -9.308], [-2.077, 8.878, -9.403], [-2.07, 2.944, -9.385], [-6.225, 8.896, -9.352], [-4.148, 11.843, -7.262], [-4.146, 5.924, -7.254], [-0.005, 5.932, -7.253], [-2.079, 7.299, -7.29], [2.082, 7.285, -7.284], [-6.223, 7.287, -7.276], [-4.154, 4.557, -5.193], [-2.077, 8.88, -5.193], [-4.154, 10.478, -5.193], [-6.231, 8.88, -5.193], [0.0, 4.557, -5.193], [-2.077, 2.96, -5.193], [-4.154, 5.92, -3.116], [-2.077, 7.283, -3.116], [-8.308, 5.92, -3.116], [-6.231, 7.283, -3.116], [0.0, 5.92, -3.116], [2.077, 7.283, -3.116], [-4.154, 4.557, -1.038], [-2.077, 8.88, -1.038], [-4.154, 10.478, -1.038], [-6.231, 8.88, -1.038], [0.0, 4.557, -1.038], [-2.077, 2.96, -1.038], [-4.154, 5.92, 1.038], [-2.077, 7.283, 1.038], [-8.308, 5.92, 1.038], [-6.231, 7.283, 1.038], [0.0, 5.92, 1.038], [2.077, 7.283, 1.038], [-4.154, 4.557, 3.116], [-2.077, 8.88, 3.116], [-4.154, 10.478, 3.116], [-6.231, 8.88, 3.116], [0.0, 4.557, 3.116], [-2.077, 2.96, 3.116], [-4.154, 5.92, 5.193], [-2.077, 7.283, 5.193], [-8.308, 5.92, 5.193], [-6.231, 7.283, 5.193], [0.0, 5.92, 5.193], [2.077, 7.283, 5.193], [-4.165, 4.536, 7.228], [-0.008, 4.541, 7.253], [-4.149, 10.466, 7.25], [-2.086, 2.947, 7.28], [-6.23, 8.872, 7.298], [-2.085, 8.854, 7.305], [-4.188, 5.896, 9.27], [-0.019, 5.895, 9.32], [-4.114, 11.834, 9.307], [2.075, 7.228, 9.344], [-2.097, 7.253, 9.413], [-6.22, 7.32, 9.419], [-4.191, 4.512, 11.301], [0.005, 4.543, 11.397], [-4.183, 10.542, 11.401], [-2.077, 2.976, 11.341], [-2.177, 8.827, 11.552], [-6.215, 8.691, 11.875], [-4.033, 6.491, 13.275], [-7.139, 5.558, 13.798], [-0.546, 5.397, 14.031], [1.597, 7.768, 14.086], [-1.756, 8.481, 14.725], [0.494, 2.378, 15.496], [2.647, 4.942, 15.515], [-3.467, 4.577, 15.724], [1.752, 7.683, 17.366], [-2.454, 10.902, 17.268], [-0.458, 4.989, 17.593], [-4.472, 7.863, 17.019], [2.794, 4.751, 18.914], [-1.53, 7.954, 18.777], [0.677, 2.007, 18.906], [-3.559, 4.915, 19.05], [-4.539, 7.774, 20.629], [-0.322, 4.906, 20.897], [-2.539, 10.908, 20.69], [1.83, 7.842, 20.81], [-3.303, 4.796, 22.462], [0.687, 1.749, 22.576], [-1.417, 8.118, 22.112], [2.703, 4.747, 22.364]]}, "structure_relaxed_in_r2scan": {"lattice_angstrom": [[4.154, 5.92, 0.0], [-8.308, 5.92, 0.0], [-0.529, 3.503, 41.416]], "species": ["Pb", "Pb", "Pb", "Pb", "Pb", "Pb", "Pb", "Pb", "As", "As", "As", "In", "In", "Ga", "As", "As", "Ga", "Ga", "As", "As", "As", "As", "In", "In", "In", "Ga", "Ga", "Ga", "As", "As", "As", "As", "In", "As", "In", "As", "In", "Ga", "As", "Ga", "As", "Ga", "As", "As", "In", "As", "In", "As", "In", "Ga", "As", "Ga", "As", "Ga", "As", "As", "In", "As", "In", "As", "In", "Ga", "As", "Ga", "As", "Ga", "As", "As", "As", "As", "In", "In", "In", "Ga", "Ga", "Ga", "As", "As", "As", "As", "As", "As", "In", "In", "Pb", "Pb", "Pb", "Pb", "Pb", "Pb", "Pb", "Pb", "Pb", "Pb", "Pb", "Pb", "Pb", "Pb", "Pb", "Pb", "Pb", "Pb", "Pb", "Pb", "Pb", "Pb", "Pb", "Pb", "Pb"], "cartesian_positions_angstrom": [[-3.883, 4.256, -17.296], [2.032, 3.727, -17.204], [-2.165, 7.258, -16.974], [-1.03, 2.606, -16.482], [-3.922, 11.612, -16.021], [0.638, 6.378, -15.548], [-5.008, 6.596, -15.378], [-2.049, 8.641, -13.877], [0.039, 4.529, -13.443], [-4.244, 4.636, -13.423], [-4.089, 10.486, -13.454], [-6.158, 8.879, -13.497], [-2.166, 3.015, -13.683], [-4.144, 11.867, -11.401], [2.08, 7.318, -11.534], [-2.065, 7.252, -11.451], [-4.14, 5.877, -11.325], [0.021, 5.904, -11.376], [-6.205, 7.27, -11.414], [-4.148, 10.494, -9.341], [0.005, 4.563, -9.31], [-4.141, 4.532, -9.278], [-2.075, 8.88, -9.395], [-2.061, 2.942, -9.397], [-6.226, 8.898, -9.352], [-4.149, 11.843, -7.26], [-4.144, 5.926, -7.244], [0.0, 5.932, -7.252], [-2.076, 7.3, -7.286], [2.085, 7.29, -7.287], [-6.223, 7.287, -7.277], [-4.154, 4.557, -5.193], [-2.077, 8.88, -5.193], [-4.154, 10.478, -5.193], [-6.231, 8.88, -5.193], [0.0, 4.557, -5.193], [-2.077, 2.96, -5.193], [-4.154, 5.92, -3.116], [-2.077, 7.283, -3.116], [-8.308, 5.92, -3.116], [-6.231, 7.283, -3.116], [0.0, 5.92, -3.116], [2.077, 7.283, -3.116], [-4.154, 4.557, -1.038], [-2.077, 8.88, -1.038], [-4.154, 10.478, -1.038], [-6.231, 8.88, -1.038], [0.0, 4.557, -1.038], [-2.077, 2.96, -1.038], [-4.154, 5.92, 1.038], [-2.077, 7.283, 1.038], [-8.308, 5.92, 1.038], [-6.231, 7.283, 1.038], [0.0, 5.92, 1.038], [2.077, 7.283, 1.038], [-4.154, 4.557, 3.116], [-2.077, 8.88, 3.116], [-4.154, 10.478, 3.116], [-6.231, 8.88, 3.116], [0.0, 4.557, 3.116], [-2.077, 2.96, 3.116], [-4.154, 5.92, 5.193], [-2.077, 7.283, 5.193], [-8.308, 5.92, 5.193], [-6.231, 7.283, 5.193], [0.0, 5.92, 5.193], [2.077, 7.283, 5.193], [-4.161, 4.546, 7.23], [-0.008, 4.537, 7.239], [-4.149, 10.461, 7.233], [-2.088, 2.944, 7.282], [-6.232, 8.869, 7.298], [-2.079, 8.859, 7.297], [-4.193, 5.936, 9.252], [-0.02, 5.89, 9.292], [-4.103, 11.831, 9.279], [2.08, 7.211, 9.327], [-2.086, 7.256, 9.388], [-6.231, 7.335, 9.42], [-4.182, 4.524, 11.254], [0.034, 4.541, 11.352], [-4.195, 10.495, 11.33], [-2.063, 2.996, 11.293], [-2.14, 8.841, 11.512], [-6.222, 8.666, 11.93], [-4.142, 6.312, 13.406], [-7.276, 5.612, 13.713], [-0.601, 5.451, 13.945], [1.492, 7.787, 14.023], [-1.959, 8.518, 14.606], [0.396, 2.356, 15.463], [2.604, 5.017, 15.519], [-3.458, 4.379, 15.806], [1.723, 7.658, 17.43], [-2.357, 10.914, 17.207], [-0.363, 4.98, 17.606], [-4.381, 7.881, 17.057], [2.86, 4.782, 19.003], [-1.525, 7.911, 19.003], [0.829, 1.989, 18.974], [-3.466, 5.028, 19.084], [-4.496, 7.845, 20.758], [-0.326, 4.942, 20.846], [-2.36, 10.887, 20.604], [1.934, 7.932, 20.954], [-3.373, 4.858, 22.46], [0.697, 1.627, 22.582], [-1.303, 8.166, 22.386], [2.616, 4.746, 22.463]]}}, {"contact_face": "(100)", "contact_strains_percent": [2.4, -3.8], "area_angstrom2": 73.8, "formula": "As39Ga18In18Pb31", "electron_barrier_eV": 0.18, "hole_barrier_eV": 0.34, "interface_energy_J_per_m2": 0.54, "k_mesh": [4, 4, 1], "largest_force_eV_per_angstrom": 0.045, "relaxation_settled": true, "thickest_mixed_layer_angstrom": 0.0, "contact_atoms": 31, "contact_atoms_over_3.6_angstrom_from_the_semiconductors": 22, "structure_from_the_learned_potential": {"lattice_angstrom": [[4.154, 5.92, 0.0], [-8.308, 5.92, 0.0], [3.987, 1.878, 40.223]], "species": ["Pb", "Pb", "Pb", "Pb", "Pb", "Pb", "Pb", "Pb", "Pb", "Pb", "In", "In", "As", "As", "As", "As", "Ga", "Ga", "Ga", "As", "As", "As", "As", "As", "In", "In", "In", "Ga", "Ga", "Ga", "As", "As", "As", "As", "In", "As", "In", "As", "In", "Ga", "As", "Ga", "As", "Ga", "As", "As", "In", "As", "In", "As", "In", "Ga", "As", "Ga", "As", "Ga", "As", "As", "In", "As", "In", "As", "In", "Ga", "As", "Ga", "As", "Ga", "As", "As", "As", "As", "In", "In", "In", "Ga", "Ga", "Ga", "As", "As", "As", "In", "As", "As", "As", "Pb", "Pb", "Pb", "Pb", "Pb", "Pb", "Pb", "Pb", "Pb", "Pb", "Pb", "Pb", "Pb", "Pb", "Pb", "Pb", "Pb", "Pb", "Pb", "Pb", "Pb"], "cartesian_positions_angstrom": [[-4.294, 6.0, -17.968], [0.278, 6.675, -17.856], [3.196, 4.61, -17.804], [0.972, 1.904, -17.816], [-1.793, 3.664, -17.63], [-2.228, 8.923, -17.453], [-6.377, 5.596, -15.418], [-2.083, 6.051, -15.308], [2.165, 6.189, -15.185], [-6.275, 8.644, -13.971], [-2.068, 8.699, -13.688], [-2.027, 2.893, -13.642], [-4.145, 4.606, -13.581], [0.024, 4.736, -13.586], [-4.178, 10.505, -13.478], [-6.23, 7.297, -11.516], [-4.168, 5.884, -11.423], [-4.139, 11.829, -11.356], [0.022, 5.927, -11.388], [2.105, 7.304, -11.435], [-2.081, 7.266, -11.45], [-4.16, 4.555, -9.338], [0.015, 4.557, -9.336], [-4.151, 10.465, -9.313], [-6.226, 8.867, -9.395], [-2.073, 2.976, -9.346], [-2.076, 8.872, -9.362], [-4.158, 5.924, -7.265], [0.008, 5.923, -7.262], [-4.149, 11.845, -7.256], [-6.231, 7.293, -7.288], [2.083, 7.289, -7.274], [-2.074, 7.281, -7.277], [-4.154, 4.557, -5.193], [-2.077, 8.88, -5.193], [-4.154, 10.478, -5.193], [-6.231, 8.88, -5.193], [0.0, 4.557, -5.193], [-2.077, 2.96, -5.193], [-4.154, 5.92, -3.116], [-2.077, 7.283, -3.116], [-8.308, 5.92, -3.116], [-6.231, 7.283, -3.116], [0.0, 5.92, -3.116], [2.077, 7.283, -3.116], [-4.154, 4.557, -1.038], [-2.077, 8.88, -1.038], [-4.154, 10.478, -1.038], [-6.231, 8.88, -1.038], [0.0, 4.557, -1.038], [-2.077, 2.96, -1.038], [-4.154, 5.92, 1.038], [-2.077, 7.283, 1.038], [-8.308, 5.92, 1.038], [-6.231, 7.283, 1.038], [0.0, 5.92, 1.038], [2.077, 7.283, 1.038], [-4.154, 4.557, 3.116], [-2.077, 8.88, 3.116], [-4.154, 10.478, 3.116], [-6.231, 8.88, 3.116], [0.0, 4.557, 3.116], [-2.077, 2.96, 3.116], [-4.154, 5.92, 5.193], [-2.077, 7.283, 5.193], [-8.308, 5.92, 5.193], [-6.231, 7.283, 5.193], [0.0, 5.92, 5.193], [2.077, 7.283, 5.193], [-4.158, 4.52, 7.209], [-4.156, 10.476, 7.266], [-0.01, 4.557, 7.276], [-6.243, 8.894, 7.263], [-2.089, 8.859, 7.302], [-2.073, 2.938, 7.306], [-4.146, 5.876, 9.239], [-4.166, 11.843, 9.334], [-0.006, 5.902, 9.37], [-2.091, 7.267, 9.4], [-6.226, 7.26, 9.324], [2.067, 7.298, 9.432], [2.105, 3.036, 11.326], [-4.109, 10.527, 11.442], [-4.196, 4.575, 11.314], [0.006, 4.603, 11.526], [-2.084, 8.656, 11.804], [-2.085, 2.819, 11.832], [-5.204, 6.541, 13.096], [0.013, 5.254, 14.388], [4.324, 5.746, 14.078], [2.523, 3.271, 15.057], [-2.611, 7.154, 14.868], [1.931, 7.892, 14.957], [-0.741, 10.038, 15.138], [2.239, 5.543, 17.514], [-3.223, 9.603, 17.297], [-0.44, 7.547, 17.544], [0.132, 2.588, 17.256], [-5.291, 6.688, 17.306], [-2.453, 4.718, 17.386], [2.585, 3.048, 20.041], [-2.868, 7.192, 20.016], [-0.112, 5.159, 20.1], [4.698, 6.071, 19.936], [-0.734, 10.125, 19.844], [2.027, 8.115, 19.962]]}, "structure_relaxed_in_r2scan": {"lattice_angstrom": [[4.154, 5.92, 0.0], [-8.308, 5.92, 0.0], [4.048, 1.83, 40.348]], "species": ["Pb", "Pb", "Pb", "Pb", "Pb", "Pb", "Pb", "Pb", "Pb", "Pb", "In", "In", "As", "As", "As", "As", "Ga", "Ga", "Ga", "As", "As", "As", "As", "As", "In", "In", "In", "Ga", "Ga", "Ga", "As", "As", "As", "As", "In", "As", "In", "As", "In", "Ga", "As", "Ga", "As", "Ga", "As", "As", "In", "As", "In", "As", "In", "Ga", "As", "Ga", "As", "Ga", "As", "As", "In", "As", "In", "As", "In", "Ga", "As", "Ga", "As", "Ga", "As", "As", "As", "As", "In", "In", "In", "Ga", "Ga", "Ga", "As", "As", "As", "In", "As", "As", "As", "Pb", "Pb", "Pb", "Pb", "Pb", "Pb", "Pb", "Pb", "Pb", "Pb", "Pb", "Pb", "Pb", "Pb", "Pb", "Pb", "Pb", "Pb", "Pb", "Pb", "Pb"], "cartesian_positions_angstrom": [[-4.231, 6.326, -17.883], [0.208, 6.786, -17.808], [3.194, 4.636, -17.833], [0.89, 1.816, -17.74], [-1.892, 3.539, -17.52], [-2.325, 8.889, -17.421], [-6.331, 5.543, -15.42], [-2.059, 6.062, -15.286], [2.178, 6.216, -15.222], [-6.262, 8.655, -14.005], [-2.077, 8.688, -13.632], [-2.007, 2.887, -13.616], [-4.127, 4.588, -13.567], [0.028, 4.707, -13.569], [-4.162, 10.498, -13.478], [-6.22, 7.293, -11.519], [-4.166, 5.878, -11.421], [-4.123, 11.823, -11.367], [0.03, 5.9, -11.39], [2.105, 7.288, -11.414], [-2.073, 7.247, -11.401], [-4.156, 4.554, -9.33], [0.016, 4.549, -9.325], [-4.154, 10.465, -9.309], [-6.224, 8.857, -9.404], [-2.072, 2.97, -9.347], [-2.076, 8.879, -9.346], [-4.158, 5.921, -7.263], [0.01, 5.919, -7.26], [-4.151, 11.843, -7.255], [-6.229, 7.291, -7.29], [2.082, 7.288, -7.27], [-2.073, 7.277, -7.271], [-4.154, 4.557, -5.193], [-2.077, 8.88, -5.193], [-4.154, 10.478, -5.193], [-6.231, 8.88, -5.193], [0.0, 4.557, -5.193], [-2.077, 2.96, -5.193], [-4.154, 5.92, -3.116], [-2.077, 7.283, -3.116], [-8.308, 5.92, -3.116], [-6.231, 7.283, -3.116], [0.0, 5.92, -3.116], [2.077, 7.283, -3.116], [-4.154, 4.557, -1.038], [-2.077, 8.88, -1.038], [-4.154, 10.478, -1.038], [-6.231, 8.88, -1.038], [0.0, 4.557, -1.038], [-2.077, 2.96, -1.038], [-4.154, 5.92, 1.038], [-2.077, 7.283, 1.038], [-8.308, 5.92, 1.038], [-6.231, 7.283, 1.038], [0.0, 5.92, 1.038], [2.077, 7.283, 1.038], [-4.154, 4.557, 3.116], [-2.077, 8.88, 3.116], [-4.154, 10.478, 3.116], [-6.231, 8.88, 3.116], [0.0, 4.557, 3.116], [-2.077, 2.96, 3.116], [-4.154, 5.92, 5.193], [-2.077, 7.283, 5.193], [-8.308, 5.92, 5.193], [-6.231, 7.283, 5.193], [0.0, 5.92, 5.193], [2.077, 7.283, 5.193], [-4.156, 4.518, 7.201], [-4.156, 10.467, 7.253], [-0.005, 4.562, 7.261], [-6.245, 8.889, 7.259], [-2.084, 8.855, 7.303], [-2.066, 2.941, 7.298], [-4.144, 5.873, 9.236], [-4.183, 11.832, 9.312], [0.002, 5.924, 9.332], [-2.087, 7.265, 9.384], [-6.239, 7.236, 9.299], [2.071, 7.306, 9.41], [2.061, 2.992, 11.319], [-4.133, 10.445, 11.373], [-4.218, 4.598, 11.311], [0.013, 4.617, 11.456], [-2.054, 8.628, 11.837], [-2.088, 2.854, 11.832], [-5.268, 6.498, 13.13], [0.052, 5.346, 14.263], [4.184, 5.785, 13.882], [2.502, 3.329, 15.093], [-2.72, 7.095, 14.924], [1.961, 7.981, 14.943], [-0.634, 10.027, 15.202], [2.29, 5.573, 17.613], [-3.248, 9.65, 17.178], [-0.394, 7.574, 17.544], [0.118, 2.555, 17.368], [-5.207, 6.829, 17.395], [-2.46, 4.697, 17.582], [2.578, 3.073, 20.117], [-2.849, 7.139, 20.029], [-0.059, 5.18, 20.166], [4.691, 5.965, 20.112], [-0.757, 10.079, 19.868], [2.108, 8.13, 20.069]]}}, {"contact_face": "(100)", "contact_strains_percent": [4.9, -6.1], "area_angstrom2": 98.4, "formula": "As54Ga24In27Pb45", "electron_barrier_eV": 0.21, "hole_barrier_eV": 0.31, "interface_energy_J_per_m2": 0.52, "k_mesh": [4, 2, 1], "largest_force_eV_per_angstrom": 0.037, "relaxation_settled": true, "thickest_mixed_layer_angstrom": 0.0, "contact_atoms": 45, "contact_atoms_over_3.6_angstrom_from_the_semiconductors": 32, "structure_from_the_learned_potential": {"lattice_angstrom": [[4.154, 5.92, 0.0], [-12.462, 5.92, 0.0], [1.708, -1.381, 42.93]], "species": ["Pb", "Pb", "Pb", "Pb", "Pb", "Pb", "Pb", "Pb", "Pb", "Pb", "Pb", "Pb", "Pb", "Pb", "Pb", "Pb", "As", "As", "In", "In", "As", "As", "In", "As", "As", "In", "As", "As", "Ga", "Ga", "Ga", "Ga", "As", "As", "As", "As", "As", "As", "In", "In", "In", "In", "Ga", "Ga", "Ga", "Ga", "As", "As", "As", "As", "As", "In", "As", "In", "As", "In", "As", "In", "Ga", "As", "Ga", "As", "Ga", "As", "Ga", "As", "As", "In", "As", "In", "As", "In", "As", "In", "Ga", "As", "Ga", "As", "Ga", "As", "Ga", "As", "As", "In", "As", "In", "As", "In", "As", "In", "Ga", "As", "Ga", "As", "Ga", "As", "Ga", "As", "As", "As", "As", "As", "In", "In", "In", "In", "Ga", "Ga", "Ga", "Ga", "As", "As", "As", "As", "As", "As", "As", "As", "In", "In", "In", "Pb", "Pb", "Pb", "Pb", "Pb", "Pb", "Pb", "Pb", "Pb", "Pb", "Pb", "Pb", "Pb", "Pb", "Pb", "Pb", "Pb", "Pb", "Pb", "Pb", "Pb", "Pb", "Pb", "Pb", "Pb", "Pb", "Pb", "Pb", "Pb"], "cartesian_positions_angstrom": [[-4.111, 10.448, -19.69], [-6.316, 7.208, -19.681], [-10.892, 6.874, -19.788], [0.937, 6.181, -19.694], [-8.649, 9.692, -19.975], [-3.617, 5.229, -19.621], [-1.259, 2.938, -19.138], [-1.738, 8.146, -19.472], [1.685, 3.42, -17.605], [-6.486, 9.7, -17.511], [-1.748, 8.13, -16.34], [-2.617, 1.992, -16.369], [-3.946, 5.628, -16.163], [-8.258, 5.723, -16.037], [-0.433, 5.288, -16.14], [-8.568, 11.658, -15.902], [-6.075, 7.512, -15.835], [-10.469, 7.411, -15.664], [-2.033, 9.014, -13.51], [-2.081, 2.942, -13.564], [-8.321, 4.591, -13.458], [-4.084, 4.652, -13.48], [-6.204, 8.85, -13.539], [0.003, 4.536, -13.476], [-8.318, 10.416, -13.428], [-10.408, 8.835, -13.446], [-2.051, 7.321, -11.491], [-2.073, 1.333, -11.483], [-4.134, 5.964, -11.406], [-0.005, 5.916, -11.426], [-8.306, 5.912, -11.375], [-8.315, 11.797, -11.385], [-6.233, 7.282, -11.438], [-10.399, 7.237, -11.39], [-4.132, 4.577, -9.348], [-0.006, 4.559, -9.348], [-8.299, 4.548, -9.316], [-8.32, 10.457, -9.312], [-2.052, 8.896, -9.376], [-2.076, 2.952, -9.396], [-6.229, 8.881, -9.357], [-10.401, 8.871, -9.342], [-4.144, 5.924, -7.265], [-0.002, 5.922, -7.269], [-8.303, 5.923, -7.257], [-8.315, 11.842, -7.258], [-2.07, 7.295, -7.285], [-2.079, 1.372, -7.288], [-6.224, 7.284, -7.272], [-10.388, 7.277, -7.261], [-8.308, 4.557, -5.193], [-6.231, 8.88, -5.193], [-4.154, 4.557, -5.193], [-6.231, 2.96, -5.193], [-8.308, 10.478, -5.193], [-10.385, 8.88, -5.193], [0.0, 4.557, -5.193], [-2.077, 2.96, -5.193], [-8.308, 5.92, -3.116], [-6.231, 7.283, -3.116], [-4.154, 5.92, -3.116], [-2.077, 7.283, -3.116], [-12.462, 5.92, -3.116], [-10.385, 7.283, -3.116], [0.0, 5.92, -3.116], [-2.077, 1.363, -3.116], [-8.308, 4.557, -1.038], [-6.231, 8.88, -1.038], [-4.154, 4.557, -1.038], [-6.231, 2.96, -1.038], [-8.308, 10.478, -1.038], [-10.385, 8.88, -1.038], [0.0, 4.557, -1.038], [-2.077, 2.96, -1.038], [-8.308, 5.92, 1.038], [-6.231, 7.283, 1.038], [-4.154, 5.92, 1.038], [-2.077, 7.283, 1.038], [-12.462, 5.92, 1.038], [-10.385, 7.283, 1.038], [0.0, 5.92, 1.038], [-2.077, 1.363, 1.038], [-8.308, 4.557, 3.116], [-6.231, 8.88, 3.116], [-4.154, 4.557, 3.116], [-2.077, 8.88, 3.116], [-8.308, 10.478, 3.116], [-10.385, 8.88, 3.116], [0.0, 4.557, 3.116], [-2.077, 2.96, 3.116], [-8.308, 5.92, 5.193], [-6.231, 7.283, 5.193], [-4.154, 5.92, 5.193], [-2.077, 7.283, 5.193], [-12.462, 5.92, 5.193], [-10.385, 7.283, 5.193], [0.0, 5.92, 5.193], [-2.077, 1.363, 5.193], [-8.305, 4.541, 7.246], [-4.166, 4.539, 7.242], [-8.314, 10.472, 7.254], [-0.003, 4.559, 7.261], [-2.079, 2.959, 7.28], [-6.237, 8.877, 7.279], [-10.394, 8.876, 7.284], [-2.081, 8.851, 7.311], [-4.158, 5.878, 9.309], [-8.305, 5.88, 9.312], [-8.321, 11.817, 9.325], [-0.014, 5.907, 9.338], [-6.229, 7.278, 9.368], [-10.381, 7.27, 9.372], [-2.081, 1.372, 9.38], [-2.099, 7.281, 9.431], [-4.215, 4.537, 11.401], [-8.297, 4.61, 11.455], [-8.326, 10.548, 11.47], [0.021, 4.629, 11.48], [-2.068, 2.948, 11.524], [-6.234, 8.883, 11.484], [-10.392, 8.847, 11.507], [-2.128, 8.611, 11.891], [-8.159, 6.935, 13.065], [0.07, 1.01, 13.152], [0.449, 6.769, 13.35], [-4.703, 6.496, 13.384], [-4.169, 3.892, 15.542], [-2.151, 6.645, 15.554], [0.509, 4.466, 15.682], [-7.478, 10.977, 15.715], [-9.737, 7.907, 15.801], [-4.865, 8.921, 15.814], [-6.982, 5.674, 15.759], [-1.711, 1.399, 15.94], [-1.928, 4.078, 18.063], [-4.512, 6.255, 18.074], [-7.272, 8.21, 18.154], [2.752, 4.657, 18.153], [0.115, 6.758, 18.296], [-6.469, 3.117, 18.01], [-9.334, 5.338, 18.234], [0.563, 1.652, 18.368], [-2.287, 6.435, 20.883], [-4.6, 8.814, 20.682], [-7.387, 11.023, 20.878], [-1.724, 1.336, 20.956], [-4.203, 3.534, 20.707], [-6.816, 5.772, 20.687], [-9.544, 8.023, 20.907], [0.348, 4.281, 20.83]]}, "structure_relaxed_in_r2scan": {"lattice_angstrom": [[4.154, 5.92, 0.0], [-12.462, 5.92, 0.0], [1.613, -1.461, 43.059]], "species": ["Pb", "Pb", "Pb", "Pb", "Pb", "Pb", "Pb", "Pb", "Pb", "Pb", "Pb", "Pb", "Pb", "Pb", "Pb", "Pb", "As", "As", "In", "In", "As", "As", "In", "As", "As", "In", "As", "As", "Ga", "Ga", "Ga", "Ga", "As", "As", "As", "As", "As", "As", "In", "In", "In", "In", "Ga", "Ga", "Ga", "Ga", "As", "As", "As", "As", "As", "In", "As", "In", "As", "In", "As", "In", "Ga", "As", "Ga", "As", "Ga", "As", "Ga", "As", "As", "In", "As", "In", "As", "In", "As", "In", "Ga", "As", "Ga", "As", "Ga", "As", "Ga", "As", "As", "In", "As", "In", "As", "In", "As", "In", "Ga", "As", "Ga", "As", "Ga", "As", "Ga", "As", "As", "As", "As", "As", "In", "In", "In", "In", "Ga", "Ga", "Ga", "Ga", "As", "As", "As", "As", "As", "As", "As", "As", "In", "In", "In", "Pb", "Pb", "Pb", "Pb", "Pb", "Pb", "Pb", "Pb", "Pb", "Pb", "Pb", "Pb", "Pb", "Pb", "Pb", "Pb", "Pb", "Pb", "Pb", "Pb", "Pb", "Pb", "Pb", "Pb", "Pb", "Pb", "Pb", "Pb", "Pb"], "cartesian_positions_angstrom": [[-4.091, 10.494, -19.588], [-6.262, 7.247, -19.651], [-10.79, 6.825, -19.851], [0.944, 6.153, -19.738], [-8.664, 9.722, -19.957], [-3.521, 5.326, -19.793], [-1.381, 2.905, -19.127], [-1.608, 8.296, -19.514], [1.562, 3.346, -17.688], [-6.524, 9.701, -17.522], [-1.846, 8.16, -16.387], [-2.694, 2.03, -16.363], [-3.975, 5.511, -16.137], [-8.215, 5.751, -16.043], [-0.509, 5.262, -16.117], [-8.551, 11.705, -15.915], [-6.039, 7.532, -15.821], [-10.432, 7.437, -15.68], [-2.063, 8.958, -13.516], [-2.089, 2.933, -13.533], [-8.314, 4.603, -13.444], [-4.114, 4.609, -13.435], [-6.195, 8.857, -13.531], [0.002, 4.524, -13.453], [-8.298, 10.438, -13.425], [-10.379, 8.849, -13.463], [-2.066, 7.293, -11.473], [-2.074, 1.313, -11.466], [-4.148, 5.943, -11.381], [-0.015, 5.908, -11.409], [-8.301, 5.92, -11.376], [-8.303, 11.796, -11.381], [-6.229, 7.284, -11.428], [-10.394, 7.247, -11.398], [-4.136, 4.564, -9.334], [-0.005, 4.552, -9.342], [-8.298, 4.555, -9.319], [-8.312, 10.465, -9.307], [-2.062, 8.886, -9.376], [-2.076, 2.941, -9.392], [-6.227, 8.882, -9.354], [-10.392, 8.871, -9.346], [-4.148, 5.921, -7.26], [-0.004, 5.918, -7.266], [-8.306, 5.922, -7.257], [-8.315, 11.843, -7.255], [-2.072, 7.292, -7.285], [-2.081, 1.368, -7.284], [-6.225, 7.284, -7.274], [-10.388, 7.28, -7.265], [-8.308, 4.557, -5.193], [-6.231, 8.88, -5.193], [-4.154, 4.557, -5.193], [-6.231, 2.96, -5.193], [-8.308, 10.478, -5.193], [-10.385, 8.88, -5.193], [0.0, 4.557, -5.193], [-2.077, 2.96, -5.193], [-8.308, 5.92, -3.116], [-6.231, 7.283, -3.116], [-4.154, 5.92, -3.116], [-2.077, 7.283, -3.116], [-12.462, 5.92, -3.116], [-10.385, 7.283, -3.116], [0.0, 5.92, -3.116], [-2.077, 1.363, -3.116], [-8.308, 4.557, -1.038], [-6.231, 8.88, -1.038], [-4.154, 4.557, -1.038], [-6.231, 2.96, -1.038], [-8.308, 10.478, -1.038], [-10.385, 8.88, -1.038], [0.0, 4.557, -1.038], [-2.077, 2.96, -1.038], [-8.308, 5.92, 1.038], [-6.231, 7.283, 1.038], [-4.154, 5.92, 1.038], [-2.077, 7.283, 1.038], [-12.462, 5.92, 1.038], [-10.385, 7.283, 1.038], [0.0, 5.92, 1.038], [-2.077, 1.363, 1.038], [-8.308, 4.557, 3.116], [-6.231, 8.88, 3.116], [-4.154, 4.557, 3.116], [-2.077, 8.88, 3.116], [-8.308, 10.478, 3.116], [-10.385, 8.88, 3.116], [0.0, 4.557, 3.116], [-2.077, 2.96, 3.116], [-8.308, 5.92, 5.193], [-6.231, 7.283, 5.193], [-4.154, 5.92, 5.193], [-2.077, 7.283, 5.193], [-12.462, 5.92, 5.193], [-10.385, 7.283, 5.193], [0.0, 5.92, 5.193], [-2.077, 1.363, 5.193], [-8.3, 4.541, 7.24], [-4.161, 4.53, 7.226], [-8.307, 10.483, 7.26], [0.0, 4.562, 7.26], [-2.072, 2.952, 7.29], [-6.234, 8.88, 7.275], [-10.386, 8.885, 7.273], [-2.079, 8.845, 7.312], [-4.139, 5.888, 9.278], [-8.305, 5.891, 9.298], [-8.3, 11.834, 9.335], [-0.015, 5.91, 9.338], [-6.221, 7.272, 9.345], [-10.371, 7.295, 9.352], [-2.077, 1.374, 9.395], [-2.092, 7.288, 9.423], [-4.21, 4.517, 11.34], [-8.296, 4.621, 11.428], [-8.279, 10.578, 11.491], [0.017, 4.629, 11.477], [-2.065, 2.941, 11.568], [-6.208, 8.887, 11.463], [-10.362, 8.906, 11.476], [-2.128, 8.636, 11.909], [-8.239, 6.97, 13.01], [0.196, 1.078, 13.162], [0.456, 6.754, 13.378], [-4.729, 6.454, 13.316], [-4.085, 3.898, 15.446], [-2.139, 6.75, 15.507], [0.484, 4.436, 15.696], [-7.505, 10.791, 15.614], [-9.724, 7.806, 15.786], [-4.876, 8.834, 15.732], [-6.945, 5.7, 15.7], [-1.626, 1.365, 15.883], [-1.961, 3.983, 18.1], [-4.459, 6.226, 18.101], [-7.367, 8.101, 18.239], [2.76, 4.737, 18.142], [0.019, 6.803, 18.3], [-6.53, 3.204, 18.012], [-9.459, 5.277, 18.2], [0.563, 1.65, 18.506], [-2.288, 6.378, 20.933], [-4.55, 8.835, 20.76], [-7.428, 10.99, 20.92], [-1.76, 1.222, 20.891], [-4.236, 3.588, 20.725], [-6.777, 5.771, 20.723], [-9.609, 8.037, 21.017], [0.338, 4.316, 20.737]]}}], "notes_on_the_results": {"notes": ["in cells 1 and 3 the two interfaces together are rich in the semiconductor's anions, as the search could choose among a face's endings and add atoms; a real contact with fewer to draw on could have another barrier", "at electron barriers under 0.17 eV the Fermi level is inside r²SCAN's own conduction band, whose electrons may hold the barrier up", "in 1 of its 4 cells the two crystals have mixed, so the interface isn't abrupt: the barrier there is that of the mixed layer found, and not of the contact's own crystal and face, and the interface energy includes the heat of that reaction, as far as this thin cell and short search let it go", "the search could add or remove atoms at the chemical potentials given, as if from a reservoir, and the interface energy includes what that gained; had the two crystals been their only source, with pure elements left over or the alloy's proportions shifted, the same cells would give 0.63 J/m², or less if those elements reacted in turn", "the calculated gap is 0.2 to 0.4 eV narrower than the measured one"]}, "run_times": ["structure search with the learned potential PET-MAD, 5 runs (75 to 154 atoms): 241 to 376 s each on 16 vCPUs (Intel Xeon).", "r²SCAN relaxation in our DFT code, 4 runs (75 to 150 atoms): 51 to 477 s each on 16 vCPUs (AMD EPYC, Intel Xeon).", "r²SCAN single point in our DFT code (75 atoms): 356 s on 16 vCPUs (AMD EPYC).", "r²SCAN single point in our DFT code, 2 runs (106 to 109 atoms): 185 to 212 s each on 16 vCPUs (AMD EPYC).", "r²SCAN single point in our DFT code (150 atoms): 121 s on 60 vCPUs (AMD EPYC)."]}